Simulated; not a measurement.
{"formula": "Ba2Zr7O16", "space_group": "R-3", "property": "point defect", "of": {"defect": "Dy on Ba's site"}, "method": {"name": "HSE06 supercell at one k-point, with the atoms held where r²SCAN left them after a search in PBEsol, and corrected for its size, with the 4f electrons of Dy held in the core, as many as Dy³⁺ has", "program": "VASP 6.6.1, with our DFT code for the band gap and the permittivities, and pydefect 0.10.1 for the correction", "known_error": "This sort of defect wasn't checked systematically, but donors' levels deeper than 0.1 eV were 0.3 eV from measured ones on average, and anion vacancies' 0.5 eV; any level at which the 4f shell of Dy gains or loses an electron is missing, and so is any charge that needs one."}, "notes": ["Charges from +1 to −1 were calculated, in a supercell of 75 atoms whose images lie 9.8 Å apart. There, at one mean-value k-point, away from Γ, VASP relaxed eleven defect structures with PBEsol, and then, with r²SCAN, the best at each charge that the defect held. A relaxation stops, often at its first step in the second functional, once it is predicted to gain under 4 meV more in the first or 8 meV in the second, and that gain is counted. One that runs out of steps may have up to 50 meV left. The size correction (after Kumagai and Oba) uses a static permittivity of 21 to 24 by axis.", "This Dy has its usual valence at a charge of +1, so at −1 the last electrons may be trapped on the host's atoms beside it. Only the nearest neighbours are listed, so longer bonds may be left out.", "The remaining notes are on the crystal's structure and ground state.", "The gap in r²SCAN is typically 20 to 30% too narrow, by our tests."], "caution": "Some of these results are doubtful; see the notes after them.", "values": {"host_band_gap_eV": 5.42, "stable_charges": null, "transition_levels": [{"charges": "+1/-1", "above_valence_band_eV": null, "below_conduction_band_eV": null}]}, "structure": {"cell": {"a": 6.479, "c": 27.197}, "sites": [["Ba", "6c", 0, 0, 0.3337], ["Zr", "3a", 0, 0, 0], ["Zr", "18f", 0.0021, 0.3689, 0.8837], ["O", "6c", 0, 0, 0.2342], ["O", "6c", 0, 0, 0.4315], ["O", "18f", 0.0054, 0.2693, 0.9551], ["O", "18f", 0.0132, 0.2889, 0.1374]], "relaxed_in": "r²SCAN", "starting_structure": "a calculated one from the Materials Project"}, "ground_state": {"method": "r²SCAN", "program": "our DFT code", "energy_above_hull_meV_per_atom": 34, "magnetic_order": "none"}, "notes_on_the_results": {"notes": ["VASP then ran HSE06 on two of the defect's structures and on the perfect cell, with the atoms held. Those are the states that were stable in r²SCAN or might become so, and the hybrid hasn't tested any other charge. The valence-band top is the perfect cell's highest level, moved by r²SCAN's step from its k-point to the true top, and the gap of 5.4 eV is HSE06's by our DFT code.", "The study in r²SCAN has these doubts. At a charge of −1, but for the move of the conduction-band bottom to HSE06's, electrons are bound hardly more deeply than in the perfect crystal, if at all, and may lie on the host. So that charge isn't counted. Whether a charge more negative than 0 is stable isn't known, since that turns on an energy that this method can't give. The hybrid ran only on its structures, so a level beside a charge of −1 isn't settled here either.", "As the Fermi level rises through the gap, the defect's charge seems to go from +1 to −1. (+1/−1) isn't settled: at a charge of 0, the search for a trapped electron found only one that has at most a quarter of its orbital on any one atom, and whose depth this method can't give. Such a carrier can still be a small polaron that one atom shares with its neighbours. By r²SCAN or r²SCAN+rVV10, with the self-interaction taken out, most that we examined had over two thirds of their orbital on seven atoms. Whatever that state's energy, the charges +1 and −1 cross 4.77 eV above the valence-band top and 0.65 eV below the conduction-band bottom, so the donor level is at least that deep. The charge of −1 may not be stable at all, since the state at a charge of 0 may lie lower.", "Counting from the valence-band top, the study from r²SCAN's energies, in the same gap, has (+1/−1) unsettled at 4.70 eV. Not all of that study's levels are settled.", "At a charge of +1, it has 8 O at 2.41 to 2.77 Å, where Ba had 8 O at 2.66 to 2.71 Å. At a charge of −1, it has 8 O at 2.27 to 2.68 Å, where Ba had 8 O at 2.66 to 2.71 Å.", "The 4f electrons of Dy are held in the core, so any band edge, level or trapping that they would bring is left out. At a charge of −1 the extra electrons spread widely from each of the search's usual starting structures that settled in PBEsol, whose conduction band lies too low. So four distorted starting structures were relaxed again at a k-point where that band lies 0.10 eV higher. The lowest structure that kept those electrons localised was relaxed in r²SCAN at the usual k-point, and kept them there too.", "HSE06 often makes so wide a gap too narrow, by a few tenths of an eV or, in the widest, by over 2 eV, so levels may lie further from one edge or both than is given, and one just inside the true gap may be missed."]}, "run_times": {"this_property": ["Our DFT code, r²SCAN single point (25 atoms, 32 k-points): 13 s on 4 vCPUs (Intel Xeon Platinum 8259CL).", "Our DFT code, HSE06 single point with band energies (25 atoms, 25 k-points, bands at 4 k-points): 82 s on 16 vCPUs (AMD EPYC).", "Our DFT code, r²SCAN single point with band energies (25 atoms, 81 k-points, bands at 4 k-points): 16 s on 4 vCPUs (AMD EPYC).", "Our DFT code, r²SCAN DFPT Γ-point phonons, permittivity and Born charges with their ground state (25 atoms, 32 k-points, further k-points of its own for the field's response): 55 s on 16 vCPUs (Intel Xeon).", "pydefect, finite-size charge corrections, 19 runs: 2 to 4 s each on 4 vCPUs, summing to 46 s.", "Its runs, timed or not, include those on the perfect crystal, and the semilocal search for the defect's structures."]}}